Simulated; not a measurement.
{"formula": "Ti8Mo2Ir", "space_group": "C2/m", "property": "Mössbauer parameters", "of": {"nucleus": "193Ir"}, "method": {"name": "r²SCAN", "program": "dft", "known_error": "These runs use's own PAW data, which differ from the ground state's."}, "notes": ["Spin–orbit coupling is left out, which can move the gradients at and beside Ir. In our tests it moved some heavy elements' by next to nothing, and Bi's in Bi₂Se₃ by over half."], "values": {"sites": {"Ir": {"isomer_shift_mm_per_s": 1.95, "quadrupole_splitting_mm_per_s": 0.88, "Vzz_1e21_V_per_m2": 5.57, "asymmetry": 0.41, "Vzz_axis": "at 23° to its shortest bond (to Ti)"}}}, "structure": {"cell": {"a": 14.918, "b": 4.562, "c": 5.221, "beta": 91.77}, "sites": [["Ti", "4i", 0.0863, 0, 0.4347], ["Ti", "4i", 0.1791, 0, 0.9307], ["Ti", "4i", 0.358, 0, 0.7681], ["Ti", "4i", 0.4537, 0, 0.2635], ["Mo", "4i", 0.2703, 0, 0.3519], ["Ir", "2a", 0, 0, 0]], "relaxed_in": "r²SCAN", "starting_structure": "a calculated one from the Alexandria database"}, "ground_state": {"method": "r²SCAN", "program": "dft", "energy_above_hull_meV_per_atom": 24, "magnetic_order": "none"}, "notes_on_the_results": {"notes": ["The parameters are for atoms at rest. Velocities are for the γ ray of 73 keV. The splitting has the sign of eQVzz, for the ground level's tabulated quadrupole moment Q of +751 mb (Stone, IAEA, INDC(NDS)-0833, 2021).", "By Löwdin's projections in the DFT code, Ir's d orbitals hold 7.97 electrons, and dxy + dx²−y² − (dxz + dyz)/2 − dz² is +0.04, with z along the axis of Vzz. These counts move charge from anions to cations, so they compare only between sites with like neighbours, and to about 0.03 electron. A positive imbalance makes Vzz more positive, but uneven p orbitals, which aren't counted, often outweigh it.", "The isomer shift is against Ir metal, from the density at the nucleus by a straight line that is fitted to the measured shifts of 7 sites. So few sites make the known error itself unsure, and five of them are complex ions, which we calculated in salts of our own choice."]}, "run_times": {"this_property": ["r²SCAN single point with electric field gradients (11 atoms, 1,152 k-points): 83 s on 4 vCPUs (Intel Xeon).", "r²SCAN single point with electric field gradients on a coarser k-mesh as a check (11 atoms, 540 k-points): 89 s on 4 vCPUs (Intel Xeon).", "r²SCAN single point (11 atoms, 540 k-points): 24 s on 16 vCPUs (AMD EPYC).", "Together these used 18 vCPU-minutes."]}}